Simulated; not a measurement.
{"formula": "C14H13N3O8", "space_group": "P-1", "property": "refractive index and optical absorption", "method": {"name": "r²SCAN+rVV10 by independent particles, moved to HSE06's gap, without excitons, local fields, phonons or spin–orbit coupling", "program": "dft", "known_error": "In our tests on three crystals of molecules or rare-gas atoms the refractive index was 6 to 9% too high, partly because their relaxed cells are denser than the measured ones."}, "notes": ["Local fields, which are strong in a molecule or a molecular ion, would lower the index most along its bonds, and can halve the birefringence, though they hardly changed a carbonate's.", "The onsets rest on HSE06's gap, which is too narrow in such crystals, and leave out excitons, which lower a real edge and so take back much of that error, or reverse it. In our two tests, that gap lay 0.3 and 0.4 eV above the measured edge of absorption.", "Coordinates of k are in the reciprocal axes of the conventional cell."], "caution": "The crystal's structure or ground state is in some doubt; see the notes after the results.", "structure": {"cell": {"a": 6.664, "b": 7.973, "c": 13.224, "alpha": 75.32, "beta": 89.46, "gamma": 78.51}, "sites": [["C", "2i", 0.023, 0.0067, 0.1681], ["C", "2i", 0.04, 0.4523, 0.33], ["C", "2i", 0.0459, 0.0615, 0.7337], ["C", "2i", 0.0398, 0.5446, 0.7682], ["C", "2i", 0.0532, 0.9455, 0.3574], ["C", "2i", 0.057, 0.5245, 0.1426], ["C", "2i", 0.1951, 0.0823, 0.1583], ["C", "2i", 0.219, 0.5178, 0.3356], ["C", "2i", 0.2229, 0.0217, 0.3492], ["C", "2i", 0.2354, 0.5893, 0.1487], ["C", "2i", 0.2679, 0.1489, 0.0556], ["C", "2i", 0.2955, 0.0907, 0.2509], ["C", "2i", 0.3175, 0.5864, 0.2464], ["C", "2i", 0.3232, 0.6542, 0.0474], ["H", "2i", -0.0055, 0.526, 0.0674], ["H", "2i", 0.0027, 0.1108, 0.567], ["H", "2i", 0.058, 0.9985, 0.9011], ["H", "2i", 0.1654, 0.669, 0.5889], ["H", "2i", 0.1849, 0.1409, 0.9868], ["H", "2i", 0.2024, 0.484, 0.4846], ["H", "2i", 0.2349, 0.623, 0.8416], ["H", "2i", 0.3041, 0.0262, 0.4187], ["H", "2i", 0.4022, 0.7708, 0.6388], ["H", "2i", 0.4549, 0.6348, 0.2564], ["H", "2i", 0.4638, 0.6833, 0.5487], ["H", "2i", 0.4386, 0.2631, 0.8878], ["H", "2i", 0.49, 0.2037, 0.1698], ["O", "2i", 0.0451, 0.6126, 0.58], ["O", "2i", 0.2103, 0.6115, 0.7706], ["O", "2i", 0.2447, 0.6473, 0.9645], ["O", "2i", 0.2779, 0.2112, 0.6397], ["O", "2i", 0.3016, 0.5094, 0.431], ["O", "2i", 0.3026, 0.1485, 0.8091], ["O", "2i", 0.3543, 0.765, 0.571], ["O", "2i", 0.4589, 0.1646, 0.2461], ["N", "2i", 0.2185, 0.1459, 0.7261], ["N", "2i", 0.4299, 0.2156, 0.0481], ["N", "2i", 0.4942, 0.7249, 0.046]], "relaxed_in": "r²SCAN+rVV10", "starting_structure": "a measured one from the Crystallography Open Database"}, "values": {"refractive_index_at_long_wavelengths": 1.98, "electronic_permittivity": 3.9, "refractive_index_at_589_nm": 2.17, "refractive_index_at_589_nm_by_polarisation": {"at 39° from b": 1.56, "at 24° from c": 2.1, "at 38° from a": 2.69}, "birefringence_at_long_wavelengths": 0.83, "birefringence_at_589_nm": 1.125, "abbe_number": null, "onset_of_direct_absorption_at_1_per_μm_eV": 2.45, "onset_above_band_gap_eV": 0.02, "onset_of_direct_absorption_at_10_per_μm_eV": 3.17, "direct_absorption_at_589_nm_per_μm": 0, "efficiency_of_an_ideal_solar_cell_0.5_μm_thick_by_direct_absorption_percent": 13.2}, "ground_state": {"method": "r²SCAN+rVV10", "program": "dft", "energy_above_hull_meV_per_atom": 308, "magnetic_order": "none"}, "notes_on_the_results": {"notes": ["Every transition is moved up by 0.78 eV, which makes the least direct gap 2.45 eV, as in HSE06. That is also its band gap, to within 0.02 eV.", "The transition across r²SCAN+rVV10's least direct gap, at the zone-boundary point k = (0, 0.5, 0), is weak: its Kane energy 2|p|²/m is 0.12 eV, as a mean over polarisations. That is summed over the 2 transitions within about 0.03 eV of the lowest. The first transition at that point whose mean Kane energy is 1 eV or more lies 0.99 eV higher.", "Some polarisation reaches 1 per μm at 2.45 eV, and at 2.82 eV all of them do, a spread of 0.38 eV. The first polarisation lies at 26° from b and the last at 41° from c, 82° apart.", "Up to 9 eV, the mean ε₂, smoothed by 0.1 eV, has 8 peaks, of which the lowest in energy and the most prominent are 1.2 at 2.7 eV, 7.0 at 3.4 eV, 4.7 at 3.8 eV and 3.2 at 5.5 eV.", "The mean index rises by 0.3092 from 656 to 486 nm, for an Abbe number of 3.8, which doesn't count, since the crystal absorbs at or near those wavelengths.", "Sunlight (AM1.5G) offers 7.1 mA/cm² above the band gap of 2.43 eV, of which a film 500 nm thick on a mirror, with no reflection at its front, absorbs 6.7. With only the radiative loss of a perfect absorber with that gap, a film's efficiency would be 13.2%.", "The remaining notes are on the crystal's structure and ground state.", "Its volume ends 5% smaller than in the measured structure from which it began. The calculation leaves out thermal and zero-point expansion.", "In our tests on crystals of molecules, so narrow a gap in r²SCAN+rVV10 was typically 25 to 40% narrower than HSE06's, which may itself be too narrow."]}, "run_times": {"this_property": ["HSE06 single point with band energies (76 atoms, 18 k-points, bands at 7 k-points): 59 s on 32 vCPUs (Intel Xeon).", "r²SCAN+rVV10 single point with independent-particle optics (76 atoms, 30 k-points, 302 bands, k·p interpolation between the k-points): 34 s on 16 vCPUs (AMD EPYC).", "r²SCAN+rVV10 single point with independent-particle optics (76 atoms, 30 k-points, 1 k-point for the optics, 96 empty bands): 25 s on 16 vCPUs (AMD EPYC).", "Together these used 47 vCPU-minutes."]}}